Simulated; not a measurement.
{"series": "Permittivity and gap: anatase TiO₂ with n times 1 In for Ti and 1 Sb for Ti, in the lowest arrangement found, stress-free", "what_changes": "the share", "about": "These values are gathered from the members' own records, and the series may have further members that aren't given here. A pair of members is compared in the methods that have both. The methods disagree on it if two put it in opposite orders, each by more than any stated margin, and it's otherwise too close to tell if one is within that margin. Signs are counted likewise. A percentage is null where the mean size is within the margin. Agreement between methods doesn't show that they're right.", "quantities": [{"quantity": "1000 over the mean static permittivity", "methods_and_checks": [{"for": ["n = 0"], "about": "DFT in VASP at 0 K, in small ordered cells, from structures that the learned potential PET-MAD proposed. Each functional has its own relaxations. A ferroelectric cell's permittivity is that of one frozen domain. So a dopant or strain that makes it more polar can lower it here, and yet raise it at room temperature, by bringing the Curie point nearer. No such permittivity has a check against measurements. Of the checks against measurements that bear on such cells, r²SCAN+rVV10 passed 1 and missed 2, as the members' records say."}, {"for": ["n = 1 in 16 formula units, Ti₁₄InSbO₃₂", "n = 1 in 8 formula units, Ti₆InSbO₁₆", "n = 2 in 8 formula units, Ti₄In₂Sb₂O₁₆", "n = 4 in 8 formula units, In₄Sb₄O₁₆"], "about": "DFT in VASP at 0 K, in small ordered cells, from structures that the learned potential PET-MAD proposed. Each functional has its own relaxations. A ferroelectric cell's permittivity is that of one frozen domain. So a dopant or strain that makes it more polar can lower it here, and yet raise it at room temperature, by bringing the Curie point nearer. No such permittivity has a check against measurements. Of the checks against measurements that bear on such cells, r²SCAN+rVV10 passed 1 and missed 3, as the members' records say. It missed the check of changes with doping and alloying. A doped cell is one arrangement in one shape of cell, either of which can decide the sign of a change."}], "members": [{"member": "n = 0", "r²SCAN+rVV10": 21.0, "PBEsol": 19.3, "LDA": 22.4}, {"member": "n = 1 in 16 formula units, Ti₁₄InSbO₃₂", "note": "By formal charges, its ions' shifts give a polarisation in µC/cm² of 1.3 in r²SCAN+rVV10, 1.6 in PBEsol and 1.1 in the LDA. Its own record lists a doubt.", "r²SCAN+rVV10": 18.7, "PBEsol": 19.6, "LDA": 14.6}, {"member": "n = 1 in 8 formula units, Ti₆InSbO₁₆", "note": "By formal charges, its ions' shifts give a polarisation in µC/cm² of 3 in r²SCAN+rVV10, 3.9 in PBEsol and 2.4 in the LDA. Its own record lists a doubt.", "r²SCAN+rVV10": 20.7, "PBEsol": 19.7, "LDA": 13.5}, {"member": "n = 2 in 8 formula units, Ti₄In₂Sb₂O₁₆", "note": "As the cell repeats, its added In and Sb atoms form endless rows of sites under 4 Å apart.", "r²SCAN+rVV10": 51.9, "PBEsol": 49.3, "LDA": 54.3}, {"member": "n = 4 in 8 formula units, In₄Sb₄O₁₆", "note": "As the cell repeats, its added Sb and In atoms form an endless network of sites under 4 Å apart.", "r²SCAN+rVV10": 99.6, "PBEsol": 93.2, "LDA": 98.4}], "agreement": {"margin": 0.8, "all methods": {"on_each_member's_sign": {"agree": 5, "disagree": 0}, "on_each_pair's_order": {"agree": 7, "disagree": 1, "too_close_to_tell": 2}}, "PBEsol against r²SCAN+rVV10": {"on_each_member's_sign": {"agree": 5, "disagree": 0}, "on_each_pair's_order": {"agree": 7, "disagree": 0, "too_close_to_tell": 3}, "mean_difference": -2.16, "mean_absolute_difference_as_percent_of_the_mean_size": 5.9, "mean_absolute_difference_in_changes_between_members_as_percent_of_their_mean_size": 8.4}, "LDA against r²SCAN+rVV10": {"on_each_member's_sign": {"agree": 5, "disagree": 0}, "on_each_pair's_order": {"agree": 8, "disagree": 1, "too_close_to_tell": 1}, "mean_difference": -1.74, "mean_absolute_difference_as_percent_of_the_mean_size": 7.7, "mean_absolute_difference_in_changes_between_members_as_percent_of_their_mean_size": 12.8}}}, {"quantity": "the permittivity between fields of ±1 MV/cm along the most polarisable axis", "methods_and_checks": [{"for": ["n = 0"], "about": "DFT in VASP at 0 K, in small ordered cells, from structures that the learned potential PET-MAD proposed. Each functional has its own relaxations. Of the checks against measurements that bear on such cells, r²SCAN+rVV10 passed none and missed 1, as the members' records say."}, {"for": ["n = 1 in 16 formula units, Ti₁₄InSbO₃₂", "n = 1 in 8 formula units, Ti₆InSbO₁₆", "n = 2 in 8 formula units, Ti₄In₂Sb₂O₁₆", "n = 4 in 8 formula units, In₄Sb₄O₁₆"], "about": "DFT in VASP at 0 K, in small ordered cells, from structures that the learned potential PET-MAD proposed. Each functional has its own relaxations. Of the checks against measurements that bear on such cells, r²SCAN+rVV10 passed none and missed 1, as the members' records say. A doped cell is one arrangement in one shape of cell, either of which can decide the sign of a change."}], "members": [{"member": "n = 0", "r²SCAN+rVV10": 57.3, "PBEsol": 62.6, "LDA": 53.1}, {"member": "n = 1 in 16 formula units, Ti₁₄InSbO₃₂", "note": "The field switches it in PBEsol. Its own record lists a doubt.", "r²SCAN+rVV10": 73.3, "PBEsol": 80.1, "LDA": 65.1}, {"member": "n = 1 in 8 formula units, Ti₆InSbO₁₆", "note": "Its own record lists a doubt.", "r²SCAN+rVV10": 58.1, "PBEsol": 67.2, "LDA": 48.3}, {"member": "n = 2 in 8 formula units, Ti₄In₂Sb₂O₁₆", "note": "As the cell repeats, its added In and Sb atoms form endless rows of sites under 4 Å apart.", "r²SCAN+rVV10": 20.2, "PBEsol": 21.6, "LDA": 19.5}, {"member": "n = 4 in 8 formula units, In₄Sb₄O₁₆", "note": "As the cell repeats, its added Sb and In atoms form an endless network of sites under 4 Å apart.", "r²SCAN+rVV10": 10.3, "PBEsol": 11.3, "LDA": 10.6}], "agreement": {"margin": 2.0, "all methods": {"on_each_member's_sign": {"agree": 5, "disagree": 0}, "on_each_pair's_order": {"agree": 9, "disagree": 1}}, "PBEsol against r²SCAN+rVV10": {"on_each_member's_sign": {"agree": 5, "disagree": 0}, "on_each_pair's_order": {"agree": 9, "disagree": 0, "too_close_to_tell": 1}, "mean_difference": 4.72, "mean_absolute_difference_as_percent_of_the_mean_size": 10.8, "mean_absolute_difference_in_changes_between_members_as_percent_of_their_mean_size": 13.2}, "LDA against r²SCAN+rVV10": {"on_each_member's_sign": {"agree": 5, "disagree": 0}, "on_each_pair's_order": {"agree": 9, "disagree": 0, "too_close_to_tell": 1}, "mean_difference": -4.52, "mean_absolute_difference_as_percent_of_the_mean_size": 10.6, "mean_absolute_difference_in_changes_between_members_as_percent_of_their_mean_size": 16.9}}}, {"quantity": "the gap, in eV", "methods_and_checks": [{"for": ["n = 0"], "about": "DFT in VASP at 0 K, in small ordered cells, from structures that the learned potential PET-MAD proposed. Each functional has its own relaxations, but for the hybrids and any G₀W₀, which are on the r²SCAN+rVV10 structures. Of the checks against measurements that bear on such cells, HSE06 passed 1 and missed none, as the members' records say."}, {"for": ["n = 1 in 16 formula units, Ti₁₄InSbO₃₂", "n = 1 in 8 formula units, Ti₆InSbO₁₆", "n = 2 in 8 formula units, Ti₄In₂Sb₂O₁₆", "n = 4 in 8 formula units, In₄Sb₄O₁₆"], "about": "DFT in VASP at 0 K, in small ordered cells, from structures that the learned potential PET-MAD proposed. Each functional has its own relaxations, but for the hybrids and any G₀W₀, which are on the r²SCAN+rVV10 structures. Of the checks against measurements that bear on such cells, HSE06 passed 1 and missed none, as the members' records say. A doped cell is one arrangement in one shape of cell, either of which can decide the sign of a change."}], "members": [{"member": "n = 0", "r²SCAN+rVV10": 2.55, "PBEsol": 2.14, "LDA": 2.11, "HSE06": 3.69, "dielectric-dependent hybrid": 3.5, "G₀W₀": 3.91}, {"member": "n = 1 in 16 formula units, Ti₁₄InSbO₃₂", "note": "Its own record lists a doubt.", "r²SCAN+rVV10": 2.62, "PBEsol": 2.23, "LDA": 2.19, "HSE06": 3.77, "dielectric-dependent hybrid": 3.69}, {"member": "n = 1 in 8 formula units, Ti₆InSbO₁₆", "note": "Its own record lists a doubt.", "r²SCAN+rVV10": 2.65, "PBEsol": 2.26, "LDA": 2.2, "HSE06": 3.8, "dielectric-dependent hybrid": 3.82}, {"member": "n = 2 in 8 formula units, Ti₄In₂Sb₂O₁₆", "note": "As the cell repeats, its added In and Sb atoms form endless rows of sites under 4 Å apart.", "r²SCAN+rVV10": 3.2, "PBEsol": 2.72, "LDA": 2.77, "HSE06": 4.48, "dielectric-dependent hybrid": 4.69}, {"member": "n = 4 in 8 formula units, In₄Sb₄O₁₆", "note": "As the cell repeats, its added Sb and In atoms form an endless network of sites under 4 Å apart.", "r²SCAN+rVV10": 1.83, "PBEsol": 1.09, "LDA": 1.32, "HSE06": 2.98, "dielectric-dependent hybrid": 3.58}], "agreement": {"margin": 0.02, "all methods": {"on_each_member's_sign": {"agree": 5, "disagree": 0}, "on_each_pair's_order": {"agree": 8, "disagree": 1, "too_close_to_tell": 1}}, "PBEsol against r²SCAN+rVV10": {"on_each_member's_sign": {"agree": 5, "disagree": 0}, "on_each_pair's_order": {"agree": 10, "disagree": 0}, "mean_difference": -0.482, "mean_absolute_difference_as_percent_of_the_mean_size": 18.8, "mean_absolute_difference_in_changes_between_members_as_percent_of_their_mean_size": 27.8}, "LDA against r²SCAN+rVV10": {"on_each_member's_sign": {"agree": 5, "disagree": 0}, "on_each_pair's_order": {"agree": 9, "disagree": 0, "too_close_to_tell": 1}, "mean_difference": -0.452, "mean_absolute_difference_as_percent_of_the_mean_size": 17.6, "mean_absolute_difference_in_changes_between_members_as_percent_of_their_mean_size": 6.3}, "HSE06 against r²SCAN+rVV10": {"on_each_member's_sign": {"agree": 5, "disagree": 0}, "on_each_pair's_order": {"agree": 10, "disagree": 0}, "mean_difference": 1.17, "mean_absolute_difference_as_percent_of_the_mean_size": 45.7, "mean_absolute_difference_in_changes_between_members_as_percent_of_their_mean_size": 9.9}, "dielectric-dependent hybrid against r²SCAN+rVV10": {"on_each_member's_sign": {"agree": 5, "disagree": 0}, "on_each_pair's_order": {"agree": 9, "disagree": 1}, "mean_difference": 1.29, "mean_absolute_difference_as_percent_of_the_mean_size": 50.0, "mean_absolute_difference_in_changes_between_members_as_percent_of_their_mean_size": 71.1}}}]}